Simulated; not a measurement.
{"material": "amorphous Si₀.₈Pr₀.₂O₁.₉ on GaN", "family": "amorphous insulators on GaN and silicon carbide", "design": {"channel": "GaN", "host": "Si", "guest": "Pr", "share": 0.2, "nitrogen": 0}, "what": "one periodic stack of amorphous Si₀.₈Pr₀.₂O₁.₉ and GaN(0001), with two interfaces", "formula": "Ga120Pr8H18N120O85Si32", "method": "Quenched from the melt with the learned potential PET-MAD, and partly relaxed in r²SCAN (our DFT code) with the channel's inner planes held. The barriers use this stack's line-up, HSE06 edges for the channel, and dielectric-dependent PBE0 edges for the vibrating glass. The channel is two mirrored halves, whose backs are capped with hydrogen and face each other across a gap.", "check_against_measurements": {"summary": "Barriers for holes were compared with 18 photoemission values from three groups, mostly of simple oxides on GaN. A change of insulator within one group's values was 0.63 eV off, against 1.03 eV for predicting no change, but among the metal oxides alone it was hardly better than predicting no change. Barriers for electrons failed the same check (1.6 eV off, no better than no change), and oxynitrides, the interface's own dipole and the other properties are unchecked.", "properties": {"barrier for holes": {"bar": "missed, with an error in a change of 0.63 eV, where 0.5 was allowed and predicting no change gives 1.03", "least_change_taken_as_resolved": "0.65 eV"}}, "failed": {"barrier for electrons": "an error in a change of 1.63 eV, against a bar of 0.50 and 1.60 for predicting no change"}}, "known_limit": "Against 12 measured cases on GaN and SiC, ten of this method's conduction edges were within about 0.8 eV, as often high as low. MgO's was about 3 eV too low, and that of an oxide of Al and Ti 1.5 eV too high. So a change in the barrier for electrons between insulators was no better than predicting none. Where our DFT code holds a lanthanide's 4f shell in the core, it uses pslibrary's PAW files with an added f projector. That projector was set by agreement with VASP, so a repeat in VASP isn't wholly independent.", "caveats": ["The learned potential treated Pr as La. DFT has Pr with its 4f shell in the core, so the edges leave out any 4f levels.", "By our own rule, a cell is partly crystallised if its cations' strongest Bragg peak is over half a perfect crystal's. Glassy ones have 0.15 to 0.4 of it, and some lie between.", "The hybrid's gaps of these glasses can miss those of real films by about 2 eV either way. Silica's is 9.9 eV against a measured 8.9 (Afanas'ev and Stesmans, 2000), and MgO's barriers on GaN are 2.3 eV for holes and 0.1 for electrons, against a measured 1.2 and 2.8 (Supardan and colleagues, 2019)."], "against_photoemission": "This very pair wasn't compared. In the check's SiO₂ on GaN, the barrier for holes is within 0.1 eV of the median of 2 series of measurements (whose values span 1.2 eV). This design may miss by another amount.", "quench_ps": 13.8, "partly_crystallised": false, "strongest_bragg_peak_of_the_cations": 0.2, "barriers_ev": {"electrons": 4.035, "holes": 0.883}, "r2scan_gap_at_one_k_point_ev": 1.511, "largest_force_left_ev_angstrom": 0.114, "structure_from_learned_potential": {"lattice_angstrom": [[9.567, 5.524, 0.0], [-9.567, 5.524, 0.0], [0.0, 0.0, 46.781]], "sites_fractional": [["Ga", 0.9938, 0.495, 0.5953], ["Ga", 0.1594, 0.8265, 0.5959], ["Ga", 0.9982, 0.9926, 0.6007], ["Ga", 0.1598, 0.3289, 0.5961], ["Ga", 0.3288, 0.6629, 0.6], ["Ga", 0.3328, 0.161, 0.5989], ["Ga", 0.4986, 0.4985, 0.6002], ["Ga", 0.6653, 0.8264, 0.6015], ["Ga", 0.4944, 0.9899, 0.5999], ["Ga", 0.6585, 0.3259, 0.6005], ["Ga", 0.8286, 0.6604, 0.599], ["Ga", 0.8229, 0.1638, 0.5991], ["N", 0.1635, 0.6593, 0.5838], ["N", 0.3294, 0.9946, 0.5856], ["N", 0.1648, 0.164, 0.5872], ["N", 0.3281, 0.4947, 0.5872], ["N", 0.4981, 0.8243, 0.5864], ["N", 0.493, 0.3303, 0.5858], ["N", 0.663, 0.6622, 0.5848], ["N", 0.8322, 0.9989, 0.5883], ["N", 0.6554, 0.1592, 0.5853], ["N", 0.8253, 0.4911, 0.5857], ["N", 0.9924, 0.8275, 0.5847], ["N", 0.9951, 0.3272, 0.5851], ["Ga", 0.1673, 0.666, 0.5429], ["Ga", 0.3339, 0.9997, 0.5439], ["Ga", 0.1666, 0.1655, 0.5441], ["Ga", 0.3341, 0.5005, 0.5443], ["Ga", 0.5005, 0.8322, 0.5446], ["Ga", 0.4995, 0.3336, 0.5443], ["Ga", 0.6663, 0.6666, 0.5441], ["Ga", 0.8328, 0.9992, 0.5452], ["Ga", 0.6646, 0.1659, 0.5441], ["Ga", 0.8311, 0.499, 0.5438], ["Ga", 0.9982, 0.8323, 0.5436], ["Ga", 0.999, 0.3322, 0.543], ["N", 0.0, 0.5, 0.5306], ["N", 0.1667, 0.8333, 0.5306], ["N", 0.0, 0.0, 0.5306], ["N", 0.1667, 0.3333, 0.5306], ["N", 0.3333, 0.6667, 0.5306], ["N", 0.3333, 0.1667, 0.5306], ["N", 0.5, 0.5, 0.5306], ["N", 0.6667, 0.8333, 0.5306], ["N", 0.5, 0.0, 0.5306], ["N", 0.6667, 0.3333, 0.5306], ["N", 0.8333, 0.6667, 0.5306], ["N", 0.8333, 0.1667, 0.5306], ["Ga", 0.0, 0.5, 0.4887], ["Ga", 0.1667, 0.8333, 0.4887], ["Ga", 0.0, 0.0, 0.4887], ["Ga", 0.1667, 0.3333, 0.4887], ["Ga", 0.3333, 0.6667, 0.4887], ["Ga", 0.3333, 0.1667, 0.4887], ["Ga", 0.5, 0.5, 0.4887], ["Ga", 0.6667, 0.8333, 0.4887], ["Ga", 0.5, 0.0, 0.4887], ["Ga", 0.6667, 0.3333, 0.4887], ["Ga", 0.8333, 0.6667, 0.4887], ["Ga", 0.8333, 0.1667, 0.4887], ["N", 0.1667, 0.6667, 0.4751], ["N", 0.3333, 1.0, 0.4751], ["N", 0.1667, 0.1667, 0.4751], ["N", 0.3333, 0.5, 0.4751], ["N", 0.5, 0.8333, 0.4751], ["N", 0.5, 0.3333, 0.4751], ["N", 0.6667, 0.6667, 0.4751], ["N", 0.8333, 1.0, 0.4751], ["N", 0.6667, 0.1667, 0.4751], ["N", 0.8333, 0.5, 0.4751], ["N", 0.0, 0.8333, 0.4751], ["N", 1.0, 0.3333, 0.4751], ["Ga", 0.1667, 0.6667, 0.4332], ["Ga", 0.3333, 1.0, 0.4332], ["Ga", 0.1667, 0.1667, 0.4332], ["Ga", 0.3333, 0.5, 0.4332], ["Ga", 0.5, 0.8333, 0.4332], ["Ga", 0.5, 0.3333, 0.4332], ["Ga", 0.6667, 0.6667, 0.4332], ["Ga", 0.8333, 1.0, 0.4332], ["Ga", 0.6667, 0.1667, 0.4332], ["Ga", 0.8333, 0.5, 0.4332], ["Ga", 0.0, 0.8333, 0.4332], ["Ga", 1.0, 0.3333, 0.4332], ["N", 0.0, 0.5, 0.4195], ["N", 0.1667, 0.8333, 0.4195], ["N", 0.0, 0.0, 0.4195], ["N", 0.1667, 0.3333, 0.4195], ["N", 0.3333, 0.6667, 0.4195], ["N", 0.3333, 0.1667, 0.4195], ["N", 0.5, 0.5, 0.4195], ["N", 0.6667, 0.8333, 0.4195], ["N", 0.5, 0.0, 0.4195], ["N", 0.6667, 0.3333, 0.4195], ["N", 0.8333, 0.6667, 0.4195], ["N", 0.8333, 0.1667, 0.4195], ["Ga", 0.0, 0.5, 0.3777], ["Ga", 0.1667, 0.8333, 0.3777], ["Ga", 0.0, 0.0, 0.3777], ["Ga", 0.1667, 0.3333, 0.3777], ["Ga", 0.3333, 0.6667, 0.3777], ["Ga", 0.3333, 0.1667, 0.3777], ["Ga", 0.5, 0.5, 0.3777], ["Ga", 0.6667, 0.8333, 0.3777], ["Ga", 0.5, 0.0, 0.3777], ["Ga", 0.6667, 0.3333, 0.3777], ["Ga", 0.8333, 0.6667, 0.3777], ["Ga", 0.8333, 0.1667, 0.3777], ["N", 0.1667, 0.6667, 0.364], ["N", 0.3333, 1.0, 0.364], ["N", 0.1667, 0.1667, 0.364], ["N", 0.3333, 0.5, 0.364], ["N", 0.5, 0.8333, 0.364], ["N", 0.5, 0.3333, 0.364], ["N", 0.6667, 0.6667, 0.364], ["N", 0.8333, 1.0, 0.364], ["N", 0.6667, 0.1667, 0.364], ["N", 0.8333, 0.5, 0.364], ["N", 0.0, 0.8333, 0.364], ["N", 1.0, 0.3333, 0.364], ["H", 0.3333, 1.0, 0.3422], ["H", 0.1667, 0.1667, 0.3422], ["H", 0.3333, 0.5, 0.3422], ["H", 0.5, 0.8333, 0.3422], ["H", 0.6667, 0.6667, 0.3422], ["H", 0.6667, 0.1667, 0.3422], ["H", 0.8333, 0.5, 0.3422], ["H", 0.0, 0.8333, 0.3422], ["H", 1.0, 0.3333, 0.3422], ["Ga", 0.9992, 0.4999, 0.9983], ["Ga", 0.1756, 0.8467, 0.9988], ["Ga", 0.0016, 0.9919, 0.0012], ["Ga", 0.1769, 0.3398, 0.0012], ["Ga", 0.3457, 0.6732, 0.9979], ["Ga", 0.3414, 0.1683, 0.0029], ["Ga", 0.5065, 0.5061, 0.0014], ["Ga", 0.6744, 0.8418, 0.0012], ["Ga", 0.5067, 0.0015, 0.0018], ["Ga", 0.6731, 0.3384, 0.0018], ["Ga", 0.8417, 0.6718, 0.9978], ["Ga", 0.8476, 0.1694, 0.0016], ["N", 0.1724, 0.6713, 0.0093], ["N", 0.3421, 0.0044, 0.0154], ["N", 0.1702, 0.166, 0.0126], ["N", 0.3405, 0.5072, 0.014], ["N", 0.5055, 0.8353, 0.015], ["N", 0.5059, 0.337, 0.0148], ["N", 0.675, 0.6732, 0.0126], ["N", 0.8422, 0.0058, 0.0157], ["N", 0.6781, 0.1715, 0.012], ["N", 0.8372, 0.5033, 0.0144], ["N", 0.0058, 0.8296, 0.0148], ["N", 0.0078, 0.3387, 0.0135], ["Ga", 0.1677, 0.6677, 0.0539], ["Ga", 0.3337, 0.9996, 0.0564], ["Ga", 0.1663, 0.166, 0.0554], ["Ga", 0.3346, 0.5019, 0.0557], ["Ga", 0.5003, 0.8327, 0.0559], ["Ga", 0.5009, 0.334, 0.0564], ["Ga", 0.669, 0.668, 0.055], ["Ga", 0.8342, 0.0006, 0.0566], ["Ga", 0.6681, 0.1672, 0.0555], ["Ga", 0.8344, 0.5014, 0.0556], ["Ga", 0.0003, 0.8318, 0.0557], ["Ga", 0.0008, 0.3345, 0.0556], ["N", 0.0, 0.5, 0.0692], ["N", 0.1667, 0.8333, 0.0692], ["N", 0.0, 0.0, 0.0692], ["N", 0.1667, 0.3333, 0.0692], ["N", 0.3333, 0.6667, 0.0692], ["N", 0.3333, 0.1667, 0.0692], ["N", 0.5, 0.5, 0.0692], ["N", 0.6667, 0.8333, 0.0692], ["N", 0.5, 0.0, 0.0692], ["N", 0.6667, 0.3333, 0.0692], ["N", 0.8333, 0.6667, 0.0692], ["N", 0.8333, 0.1667, 0.0692], ["Ga", 0.0, 0.5, 0.111], ["Ga", 0.1667, 0.8333, 0.111], ["Ga", 0.0, 0.0, 0.111], ["Ga", 0.1667, 0.3333, 0.111], ["Ga", 0.3333, 0.6667, 0.111], ["Ga", 0.3333, 0.1667, 0.111], ["Ga", 0.5, 0.5, 0.111], ["Ga", 0.6667, 0.8333, 0.111], ["Ga", 0.5, 0.0, 0.111], ["Ga", 0.6667, 0.3333, 0.111], ["Ga", 0.8333, 0.6667, 0.111], ["Ga", 0.8333, 0.1667, 0.111], ["N", 0.1667, 0.6667, 0.1247], ["N", 0.3333, 1.0, 0.1247], ["N", 0.1667, 0.1667, 0.1247], ["N", 0.3333, 0.5, 0.1247], ["N", 0.5, 0.8333, 0.1247], ["N", 0.5, 0.3333, 0.1247], ["N", 0.6667, 0.6667, 0.1247], ["N", 0.8333, 1.0, 0.1247], ["N", 0.6667, 0.1667, 0.1247], ["N", 0.8333, 0.5, 0.1247], ["N", 0.0, 0.8333, 0.1247], ["N", 1.0, 0.3333, 0.1247], ["Ga", 0.1667, 0.6667, 0.1666], ["Ga", 0.3333, 1.0, 0.1666], ["Ga", 0.1667, 0.1667, 0.1666], ["Ga", 0.3333, 0.5, 0.1666], ["Ga", 0.5, 0.8333, 0.1666], ["Ga", 0.5, 0.3333, 0.1666], ["Ga", 0.6667, 0.6667, 0.1666], ["Ga", 0.8333, 1.0, 0.1666], ["Ga", 0.6667, 0.1667, 0.1666], ["Ga", 0.8333, 0.5, 0.1666], ["Ga", 0.0, 0.8333, 0.1666], ["Ga", 1.0, 0.3333, 0.1666], ["N", 0.0, 0.5, 0.1802], ["N", 0.1667, 0.8333, 0.1802], ["N", 0.0, 0.0, 0.1802], ["N", 0.1667, 0.3333, 0.1802], ["N", 0.3333, 0.6667, 0.1802], ["N", 0.3333, 0.1667, 0.1802], ["N", 0.5, 0.5, 0.1802], ["N", 0.6667, 0.8333, 0.1802], ["N", 0.5, 0.0, 0.1802], ["N", 0.6667, 0.3333, 0.1802], ["N", 0.8333, 0.6667, 0.1802], ["N", 0.8333, 0.1667, 0.1802], ["Ga", 0.0, 0.5, 0.2221], ["Ga", 0.1667, 0.8333, 0.2221], ["Ga", 0.0, 0.0, 0.2221], ["Ga", 0.1667, 0.3333, 0.2221], ["Ga", 0.3333, 0.6667, 0.2221], ["Ga", 0.3333, 0.1667, 0.2221], ["Ga", 0.5, 0.5, 0.2221], ["Ga", 0.6667, 0.8333, 0.2221], ["Ga", 0.5, 0.0, 0.2221], ["Ga", 0.6667, 0.3333, 0.2221], ["Ga", 0.8333, 0.6667, 0.2221], ["Ga", 0.8333, 0.1667, 0.2221], ["N", 0.1667, 0.6667, 0.2358], ["N", 0.3333, 1.0, 0.2358], ["N", 0.1667, 0.1667, 0.2358], ["N", 0.3333, 0.5, 0.2358], ["N", 0.5, 0.8333, 0.2358], ["N", 0.5, 0.3333, 0.2358], ["N", 0.6667, 0.6667, 0.2358], ["N", 0.8333, 1.0, 0.2358], ["N", 0.6667, 0.1667, 0.2358], ["N", 0.8333, 0.5, 0.2358], ["N", 0.0, 0.8333, 0.2358], ["N", 1.0, 0.3333, 0.2358], ["H", 0.3333, 1.0, 0.2576], ["H", 0.1667, 0.1667, 0.2576], ["H", 0.3333, 0.5, 0.2576], ["H", 0.5, 0.8333, 0.2576], ["H", 0.6667, 0.6667, 0.2576], ["H", 0.6667, 0.1667, 0.2576], ["H", 0.8333, 0.5, 0.2576], ["H", 0.0, 0.8333, 0.2576], ["H", 1.0, 0.3333, 0.2576], ["Si", 0.5063, 0.3511, 0.9485], ["Pr", 0.5984, 0.6053, 0.7764], ["O", 0.0016, 0.497, 0.6371], ["O", 0.8194, 0.534, 0.7041], ["O", 0.2018, 0.814, 0.8762], ["O", 0.1114, 0.2643, 0.7693], ["O", 0.725, 0.469, 0.78], ["O", 0.7751, 0.3269, 0.7384], ["O", 0.4848, 0.9863, 0.9637], ["O", 0.9584, 0.0707, 0.808], ["Si", 0.7269, 0.3288, 0.7715], ["Si", 0.6218, 0.0196, 0.8939], ["O", 0.7878, 0.3477, 0.8474], ["O", 0.3816, 0.1936, 0.9613], ["O", 0.6769, 0.092, 0.8239], ["O", 0.0346, 0.5145, 0.7265], ["O", 0.7971, 0.7896, 0.8701], ["O", 0.9328, 0.446, 0.9613], ["O", 0.795, 0.6326, 0.6372], ["Si", 0.0192, 0.1588, 0.8369], ["O", 0.2213, 0.4198, 0.6945], ["Pr", 0.93, 0.5932, 0.8139], ["O", 0.2277, 0.5839, 0.8882], ["O", 0.8398, 0.3224, 0.7939], ["O", 0.2323, 0.0634, 0.8195], ["O", 0.4589, 0.3092, 0.685], ["Si", 0.2072, 0.8245, 0.6956], ["O", 0.5733, 0.4512, 0.7285], ["O", 0.8647, 0.0265, 0.7554], ["Si", 0.1378, 0.651, 0.7456], ["Si", 0.8249, 0.4879, 0.9464], ["O", 0.1363, 0.7794, 0.6332], ["O", 0.8826, 0.353, 0.6849], ["O", 0.3091, 0.9796, 0.7754], ["O", 0.9502, 0.2592, 0.8394], ["O", 0.8414, 0.6291, 0.9599], ["Pr", 0.3941, 0.6294, 0.6888], ["O", 0.3185, 0.7289, 0.8387], ["O", 0.5107, 0.5366, 0.639], ["O", 0.2921, 0.0401, 0.9115], ["Si", 0.2433, 0.0617, 0.9427], ["O", 0.1024, 0.0271, 0.7686], ["O", 0.6903, 0.8034, 0.6397], ["O", 0.1783, 0.9429, 0.6822], ["O", 0.6323, 0.9508, 0.6827], ["Si", 0.6627, 0.6521, 0.8553], ["O", 0.6911, 0.9035, 0.9642], ["O", 0.7217, 0.5488, 0.8484], ["Si", 0.4436, 0.295, 0.7197], ["O", 0.9724, 0.1579, 0.6994], ["O", 0.5337, 0.5908, 0.8783], ["O", 0.6623, 0.6411, 0.6848], ["Si", 0.4935, 0.2302, 0.6601], ["O", 0.4942, 0.4778, 0.9625], ["O", 0.4721, 0.9991, 0.8813], ["O", 0.0601, 0.3038, 0.6512], ["O", 0.4012, 0.7033, 0.959], ["Si", 0.2792, 0.3385, 0.7644], ["Si", 0.461, 0.7941, 0.7488], ["Pr", 0.9574, 0.387, 0.8876], ["O", 0.726, 0.1805, 0.8991], ["O", 0.1519, 0.7904, 0.7279], ["Pr", 0.3666, 0.5201, 0.9119], ["O", 0.8192, 0.4694, 0.9127], ["O", 0.338, 0.1315, 0.6411], ["O", 0.4798, 0.9469, 0.6372], ["Si", 0.1415, 0.6511, 0.6469], ["O", 0.2784, 0.6377, 0.639], ["O", 0.1299, 0.6679, 0.6806], ["Si", 0.9309, 0.3361, 0.6538], ["O", 0.8501, 0.9584, 0.915], ["O", 0.0472, 0.8189, 0.803], ["O", 0.492, 0.9546, 0.7455], ["O", 0.6075, 0.3263, 0.6375], ["O", 0.6922, 0.9539, 0.872], ["O", 0.0522, 0.9867, 0.6372], ["Si", 0.3183, 0.9195, 0.8977], ["Si", 0.0884, 0.2388, 0.9408], ["O", 0.4795, 0.3547, 0.9156], ["Si", 0.0026, 0.095, 0.7739], ["Pr", 0.7944, 0.9384, 0.7118], ["Si", 0.1679, 0.9633, 0.7915], ["O", 0.1937, 0.186, 0.6744], ["O", 0.086, 0.6254, 0.7772], ["Si", 0.8042, 0.245, 0.8253], ["O", 0.4377, 0.2865, 0.8444], ["O", 0.5163, 0.7784, 0.7794], ["Si", 0.3085, 0.2302, 0.8237], ["O", 0.1442, 0.128, 0.9379], ["O", 0.9667, 0.0603, 0.8651], ["Si", 0.1791, 0.0515, 0.659], ["O", 0.7663, 0.7099, 0.7359], ["O", 0.9289, 0.9141, 0.9663], ["O", 0.2985, 0.6823, 0.7395], ["O", 0.3175, 0.8261, 0.9243], ["Si", 0.8418, 0.9701, 0.9491], ["O", 0.1037, 0.3145, 0.911], ["O", 0.5713, 0.9012, 0.919], ["O", 0.5782, 0.1857, 0.7764], ["Si", 0.5147, 0.9772, 0.6708], ["Si", 0.4521, 0.8556, 0.9438], ["Si", 0.7124, 0.5857, 0.7136], ["Si", 0.4517, 0.0679, 0.7573], ["Si", 0.8794, 0.4321, 0.7141], ["O", 0.6237, 0.6996, 0.8252], ["Si", 0.1101, 0.2658, 0.6833], ["O", 0.3046, 0.2784, 0.7342], ["O", 0.3514, 0.3011, 0.7917], ["O", 0.1866, 0.2585, 0.8374], ["Si", 0.8291, 0.9389, 0.8807], ["O", 0.1885, 0.3623, 0.9625], ["O", 0.0455, 0.5691, 0.8535], ["Pr", 0.6087, 0.3413, 0.8751], ["O", 0.9271, 0.1464, 0.956], ["O", 0.4456, 0.1567, 0.7301], ["O", 0.8063, 0.2272, 0.6343], ["O", 0.3688, 0.8646, 0.6887], ["Pr", 0.5373, 0.86, 0.8251], ["O", 0.5339, 0.1298, 0.6768], ["O", 0.5456, 0.7584, 0.7253], ["O", 0.3745, 0.5034, 0.7626], ["Si", 0.6701, 0.6523, 0.6494], ["O", 0.6565, 0.36, 0.9597], ["O", 0.1864, 0.9342, 0.9642], ["Si", 0.2042, 0.6748, 0.8632]]}, "structure_after_r2scan": {"lattice_angstrom": [[9.567, 5.524, 0.0], [-9.567, 5.524, 0.0], [0.0, 0.0, 46.781]], "sites_fractional": [["Ga", 0.9954, 0.4978, 0.5969], ["Ga", 0.1601, 0.8283, 0.5968], ["Ga", 0.9993, 0.9948, 0.6004], ["Ga", 0.1622, 0.3311, 0.5963], ["Ga", 0.3301, 0.6638, 0.6011], ["Ga", 0.3347, 0.1634, 0.5987], ["Ga", 0.5003, 0.4993, 0.6003], ["Ga", 0.665, 0.8273, 0.6017], ["Ga", 0.4945, 0.9904, 0.6008], ["Ga", 0.6607, 0.3281, 0.6008], ["Ga", 0.8283, 0.6625, 0.6003], ["Ga", 0.8244, 0.1677, 0.6008], ["N", 0.1644, 0.6608, 0.5843], ["N", 0.3301, 0.9957, 0.5858], ["N", 0.1666, 0.1662, 0.5867], ["N", 0.3299, 0.4969, 0.5871], ["N", 0.498, 0.8259, 0.5867], ["N", 0.495, 0.3313, 0.5856], ["N", 0.6643, 0.664, 0.5848], ["N", 0.8328, 0.002, 0.5888], ["N", 0.6566, 0.1601, 0.5859], ["N", 0.8276, 0.4942, 0.5863], ["N", 0.9929, 0.8283, 0.585], ["N", 0.9963, 0.3299, 0.5858], ["Ga", 0.1673, 0.666, 0.5435], ["Ga", 0.334, 0.9996, 0.5442], ["Ga", 0.1669, 0.166, 0.5441], ["Ga", 0.3343, 0.501, 0.5446], ["Ga", 0.5002, 0.8323, 0.545], ["Ga", 0.4998, 0.3339, 0.5444], ["Ga", 0.6667, 0.6668, 0.5443], ["Ga", 0.8326, 0.9998, 0.5456], ["Ga", 0.6646, 0.1658, 0.5446], ["Ga", 0.8315, 0.4996, 0.5445], ["Ga", 0.9981, 0.832, 0.544], ["Ga", 0.9988, 0.3326, 0.5437], ["N", 0.0, 0.5, 0.5306], ["N", 0.1667, 0.8333, 0.5306], ["N", 0.0, 0.0, 0.5306], ["N", 0.1667, 0.3333, 0.5306], ["N", 0.3333, 0.6667, 0.5306], ["N", 0.3333, 0.1667, 0.5306], ["N", 0.5, 0.5, 0.5306], ["N", 0.6667, 0.8333, 0.5306], ["N", 0.5, 0.0, 0.5306], ["N", 0.6667, 0.3333, 0.5306], ["N", 0.8333, 0.6667, 0.5306], ["N", 0.8333, 0.1667, 0.5306], ["Ga", 0.0, 0.5, 0.4887], ["Ga", 0.1667, 0.8333, 0.4887], ["Ga", 0.0, 0.0, 0.4887], ["Ga", 0.1667, 0.3333, 0.4887], ["Ga", 0.3333, 0.6667, 0.4887], ["Ga", 0.3333, 0.1667, 0.4887], ["Ga", 0.5, 0.5, 0.4887], ["Ga", 0.6667, 0.8333, 0.4887], ["Ga", 0.5, 0.0, 0.4887], ["Ga", 0.6667, 0.3333, 0.4887], ["Ga", 0.8333, 0.6667, 0.4887], ["Ga", 0.8333, 0.1667, 0.4887], ["N", 0.1667, 0.6667, 0.4751], ["N", 0.3333, 1.0, 0.4751], ["N", 0.1667, 0.1667, 0.4751], ["N", 0.3333, 0.5, 0.4751], ["N", 0.5, 0.8333, 0.4751], ["N", 0.5, 0.3333, 0.4751], ["N", 0.6667, 0.6667, 0.4751], ["N", 0.8333, 1.0, 0.4751], ["N", 0.6667, 0.1667, 0.4751], ["N", 0.8333, 0.5, 0.4751], ["N", 0.0, 0.8333, 0.4751], ["N", 1.0, 0.3333, 0.4751], ["Ga", 0.1667, 0.6667, 0.4332], ["Ga", 0.3333, 1.0, 0.4332], ["Ga", 0.1667, 0.1667, 0.4332], ["Ga", 0.3333, 0.5, 0.4332], ["Ga", 0.5, 0.8333, 0.4332], ["Ga", 0.5, 0.3333, 0.4332], ["Ga", 0.6667, 0.6667, 0.4332], ["Ga", 0.8333, 1.0, 0.4332], ["Ga", 0.6667, 0.1667, 0.4332], ["Ga", 0.8333, 0.5, 0.4332], ["Ga", 0.0, 0.8333, 0.4332], ["Ga", 1.0, 0.3333, 0.4332], ["N", 0.0, 0.5, 0.4195], ["N", 0.1667, 0.8333, 0.4195], ["N", 0.0, 0.0, 0.4195], ["N", 0.1667, 0.3333, 0.4195], ["N", 0.3333, 0.6667, 0.4195], ["N", 0.3333, 0.1667, 0.4195], ["N", 0.5, 0.5, 0.4195], ["N", 0.6667, 0.8333, 0.4195], ["N", 0.5, 0.0, 0.4195], ["N", 0.6667, 0.3333, 0.4195], ["N", 0.8333, 0.6667, 0.4195], ["N", 0.8333, 0.1667, 0.4195], ["Ga", 0.0, 0.5, 0.3777], ["Ga", 0.1667, 0.8333, 0.3777], ["Ga", 0.0, 0.0, 0.3777], ["Ga", 0.1667, 0.3333, 0.3777], ["Ga", 0.3333, 0.6667, 0.3777], ["Ga", 0.3333, 0.1667, 0.3777], ["Ga", 0.5, 0.5, 0.3777], ["Ga", 0.6667, 0.8333, 0.3777], ["Ga", 0.5, 0.0, 0.3777], ["Ga", 0.6667, 0.3333, 0.3777], ["Ga", 0.8333, 0.6667, 0.3777], ["Ga", 0.8333, 0.1667, 0.3777], ["N", 0.1667, 0.6667, 0.364], ["N", 0.3333, 1.0, 0.364], ["N", 0.1667, 0.1667, 0.364], ["N", 0.3333, 0.5, 0.364], ["N", 0.5, 0.8333, 0.364], ["N", 0.5, 0.3333, 0.364], ["N", 0.6667, 0.6667, 0.364], ["N", 0.8333, 1.0, 0.364], ["N", 0.6667, 0.1667, 0.364], ["N", 0.8333, 0.5, 0.364], ["N", 0.0, 0.8333, 0.364], ["N", 1.0, 0.3333, 0.364], ["H", 0.3333, 1.0, 0.3422], ["H", 0.1667, 0.1667, 0.3422], ["H", 0.3333, 0.5, 0.3422], ["H", 0.5, 0.8333, 0.3422], ["H", 0.6667, 0.6667, 0.3422], ["H", 0.6667, 0.1667, 0.3422], ["H", 0.8333, 0.5, 0.3422], ["H", 0.0, 0.8333, 0.3422], ["H", 1.0, 0.3333, 0.3422], ["Ga", 0.9954, 0.4995, 0.9977], ["Ga", 0.1731, 0.8476, 0.9988], ["Ga", 0.9991, 0.9921, 0.0009], ["Ga", 0.1747, 0.3413, 0.0012], ["Ga", 0.3424, 0.6724, 0.9977], ["Ga", 0.3387, 0.168, 0.0028], ["Ga", 0.5041, 0.5066, 0.0017], ["Ga", 0.6729, 0.8427, 0.0009], ["Ga", 0.5051, 0.0013, 0.0016], ["Ga", 0.6701, 0.3381, 0.0013], ["Ga", 0.8387, 0.672, 0.9981], ["Ga", 0.8472, 0.1703, 0.9998], ["N", 0.1697, 0.6716, 0.0092], ["N", 0.3408, 0.0048, 0.0154], ["N", 0.1682, 0.1669, 0.0126], ["N", 0.3385, 0.5078, 0.0143], ["N", 0.5032, 0.8345, 0.0148], ["N", 0.5038, 0.337, 0.0148], ["N", 0.6728, 0.6738, 0.0128], ["N", 0.8403, 0.0069, 0.0156], ["N", 0.6768, 0.172, 0.0117], ["N", 0.8342, 0.5029, 0.0144], ["N", 0.0034, 0.8303, 0.0149], ["N", 0.0054, 0.3396, 0.0134], ["Ga", 0.1671, 0.6675, 0.0536], ["Ga", 0.3337, 0.9997, 0.0562], ["Ga", 0.1659, 0.1661, 0.0552], ["Ga", 0.3342, 0.502, 0.0557], ["Ga", 0.5, 0.8326, 0.0557], ["Ga", 0.5008, 0.334, 0.0562], ["Ga", 0.6687, 0.6683, 0.0549], ["Ga", 0.834, 0.001, 0.0562], ["Ga", 0.6685, 0.1674, 0.055], ["Ga", 0.834, 0.5012, 0.0554], ["Ga", 0.9999, 0.832, 0.0556], ["Ga", 0.0, 0.3343, 0.0552], ["N", 0.0, 0.5, 0.0692], ["N", 0.1667, 0.8333, 0.0692], ["N", 0.0, 0.0, 0.0692], ["N", 0.1667, 0.3333, 0.0692], ["N", 0.3333, 0.6667, 0.0692], ["N", 0.3333, 0.1667, 0.0692], ["N", 0.5, 0.5, 0.0692], ["N", 0.6667, 0.8333, 0.0692], ["N", 0.5, 0.0, 0.0692], ["N", 0.6667, 0.3333, 0.0692], ["N", 0.8333, 0.6667, 0.0692], ["N", 0.8333, 0.1667, 0.0692], ["Ga", 0.0, 0.5, 0.111], ["Ga", 0.1667, 0.8333, 0.111], ["Ga", 0.0, 0.0, 0.111], ["Ga", 0.1667, 0.3333, 0.111], ["Ga", 0.3333, 0.6667, 0.111], ["Ga", 0.3333, 0.1667, 0.111], ["Ga", 0.5, 0.5, 0.111], ["Ga", 0.6667, 0.8333, 0.111], ["Ga", 0.5, 0.0, 0.111], ["Ga", 0.6667, 0.3333, 0.111], ["Ga", 0.8333, 0.6667, 0.111], ["Ga", 0.8333, 0.1667, 0.111], ["N", 0.1667, 0.6667, 0.1247], ["N", 0.3333, 1.0, 0.1247], ["N", 0.1667, 0.1667, 0.1247], ["N", 0.3333, 0.5, 0.1247], ["N", 0.5, 0.8333, 0.1247], ["N", 0.5, 0.3333, 0.1247], ["N", 0.6667, 0.6667, 0.1247], ["N", 0.8333, 1.0, 0.1247], ["N", 0.6667, 0.1667, 0.1247], ["N", 0.8333, 0.5, 0.1247], ["N", 0.0, 0.8333, 0.1247], ["N", 1.0, 0.3333, 0.1247], ["Ga", 0.1667, 0.6667, 0.1666], ["Ga", 0.3333, 1.0, 0.1666], ["Ga", 0.1667, 0.1667, 0.1666], ["Ga", 0.3333, 0.5, 0.1666], ["Ga", 0.5, 0.8333, 0.1666], ["Ga", 0.5, 0.3333, 0.1666], ["Ga", 0.6667, 0.6667, 0.1666], ["Ga", 0.8333, 1.0, 0.1666], ["Ga", 0.6667, 0.1667, 0.1666], ["Ga", 0.8333, 0.5, 0.1666], ["Ga", 0.0, 0.8333, 0.1666], ["Ga", 1.0, 0.3333, 0.1666], ["N", 0.0, 0.5, 0.1802], ["N", 0.1667, 0.8333, 0.1802], ["N", 0.0, 0.0, 0.1802], ["N", 0.1667, 0.3333, 0.1802], ["N", 0.3333, 0.6667, 0.1802], ["N", 0.3333, 0.1667, 0.1802], ["N", 0.5, 0.5, 0.1802], ["N", 0.6667, 0.8333, 0.1802], ["N", 0.5, 0.0, 0.1802], ["N", 0.6667, 0.3333, 0.1802], ["N", 0.8333, 0.6667, 0.1802], ["N", 0.8333, 0.1667, 0.1802], ["Ga", 0.0, 0.5, 0.2221], ["Ga", 0.1667, 0.8333, 0.2221], ["Ga", 0.0, 0.0, 0.2221], ["Ga", 0.1667, 0.3333, 0.2221], ["Ga", 0.3333, 0.6667, 0.2221], ["Ga", 0.3333, 0.1667, 0.2221], ["Ga", 0.5, 0.5, 0.2221], ["Ga", 0.6667, 0.8333, 0.2221], ["Ga", 0.5, 0.0, 0.2221], ["Ga", 0.6667, 0.3333, 0.2221], ["Ga", 0.8333, 0.6667, 0.2221], ["Ga", 0.8333, 0.1667, 0.2221], ["N", 0.1667, 0.6667, 0.2358], ["N", 0.3333, 1.0, 0.2358], ["N", 0.1667, 0.1667, 0.2358], ["N", 0.3333, 0.5, 0.2358], ["N", 0.5, 0.8333, 0.2358], ["N", 0.5, 0.3333, 0.2358], ["N", 0.6667, 0.6667, 0.2358], ["N", 0.8333, 1.0, 0.2358], ["N", 0.6667, 0.1667, 0.2358], ["N", 0.8333, 0.5, 0.2358], ["N", 0.0, 0.8333, 0.2358], ["N", 1.0, 0.3333, 0.2358], ["H", 0.3333, 1.0, 0.2576], ["H", 0.1667, 0.1667, 0.2576], ["H", 0.3333, 0.5, 0.2576], ["H", 0.5, 0.8333, 0.2576], ["H", 0.6667, 0.6667, 0.2576], ["H", 0.6667, 0.1667, 0.2576], ["H", 0.8333, 0.5, 0.2576], ["H", 0.0, 0.8333, 0.2576], ["H", 1.0, 0.3333, 0.2576], ["Si", 0.4969, 0.3528, 0.9485], ["Pr", 0.5789, 0.6147, 0.7757], ["O", 0.0021, 0.5051, 0.639], ["O", 0.8239, 0.5505, 0.705], ["O", 0.2015, 0.8223, 0.8765], ["O", 0.1056, 0.2771, 0.7647], ["O", 0.7296, 0.5111, 0.7821], ["O", 0.7833, 0.3582, 0.7425], ["O", 0.4817, 0.9831, 0.9637], ["O", 0.9639, 0.1013, 0.8075], ["Si", 0.7266, 0.3671, 0.7746], ["Si", 0.6219, 0.0278, 0.8975], ["O", 0.7518, 0.3258, 0.8542], ["O", 0.376, 0.1951, 0.9616], ["O", 0.6696, 0.101, 0.8202], ["O", 0.0424, 0.5384, 0.728], ["O", 0.803, 0.8167, 0.8695], ["O", 0.9234, 0.4474, 0.9609], ["O", 0.7957, 0.6435, 0.6385], ["Si", 0.0178, 0.1881, 0.8365], ["O", 0.1949, 0.4053, 0.6991], ["Pr", 0.9367, 0.6326, 0.8161], ["O", 0.2067, 0.583, 0.892], ["O", 0.8284, 0.3578, 0.7993], ["O", 0.2498, 0.1266, 0.8152], ["O", 0.4619, 0.3134, 0.685], ["Si", 0.2128, 0.8413, 0.6959], ["O", 0.573, 0.4542, 0.7292], ["O", 0.8528, 0.0385, 0.7565], ["Si", 0.1332, 0.6805, 0.747], ["Si", 0.8153, 0.4902, 0.9463], ["O", 0.139, 0.7834, 0.6341], ["O", 0.8854, 0.3647, 0.6877], ["O", 0.3094, 0.006, 0.7756], ["O", 0.935, 0.2742, 0.8408], ["O", 0.8329, 0.6308, 0.9603], ["Pr", 0.3618, 0.6242, 0.7016], ["O", 0.323, 0.723, 0.8442], ["O", 0.5109, 0.5305, 0.6387], ["O", 0.2807, 0.0428, 0.9119], ["Si", 0.235, 0.0649, 0.9431], ["O", 0.0892, 0.0342, 0.7686], ["O", 0.6795, 0.802, 0.6398], ["O", 0.1865, 0.9577, 0.6813], ["O", 0.6341, 0.9558, 0.6831], ["Si", 0.6717, 0.6744, 0.8558], ["O", 0.6872, 0.9031, 0.9638], ["O", 0.7408, 0.579, 0.8494], ["Si", 0.4473, 0.2973, 0.7196], ["O", 0.9644, 0.1375, 0.697], ["O", 0.5475, 0.6009, 0.88], ["O", 0.6569, 0.6454, 0.6857], ["Si", 0.4995, 0.2386, 0.6598], ["O", 0.486, 0.479, 0.963], ["O", 0.4748, 0.0143, 0.8847], ["O", 0.0538, 0.3087, 0.6526], ["O", 0.3913, 0.699, 0.9585], ["Si", 0.2712, 0.3599, 0.7581], ["Si", 0.4624, 0.8209, 0.7545], ["Pr", 0.9414, 0.3892, 0.8891], ["O", 0.7336, 0.1768, 0.9084], ["O", 0.1438, 0.8106, 0.7272], ["Pr", 0.3604, 0.5282, 0.9122], ["O", 0.8053, 0.4751, 0.9126], ["O", 0.3447, 0.1416, 0.6405], ["O", 0.4736, 0.9463, 0.6382], ["Si", 0.1475, 0.6574, 0.6481], ["O", 0.2789, 0.6378, 0.6397], ["O", 0.1447, 0.6811, 0.6819], ["Si", 0.9279, 0.3446, 0.6559], ["O", 0.8544, 0.9758, 0.915], ["O", 0.0721, 0.8627, 0.8101], ["O", 0.5114, 0.9852, 0.7542], ["O", 0.6133, 0.3372, 0.6375], ["O", 0.6962, 0.9777, 0.8727], ["O", 0.0592, 0.9933, 0.6363], ["Si", 0.3152, 0.9267, 0.8986], ["Si", 0.0822, 0.2449, 0.9413], ["O", 0.4615, 0.3549, 0.916], ["Si", 0.9968, 0.1108, 0.773], ["Pr", 0.7839, 0.9348, 0.7138], ["Si", 0.1741, 0.9979, 0.7926], ["O", 0.1996, 0.201, 0.672], ["O", 0.0773, 0.6575, 0.778], ["Si", 0.785, 0.2545, 0.8276], ["O", 0.444, 0.3533, 0.8406], ["O", 0.4884, 0.7723, 0.7848], ["Si", 0.3121, 0.29, 0.8208], ["O", 0.1381, 0.134, 0.9394], ["O", 0.973, 0.0873, 0.8647], ["Si", 0.1855, 0.0643, 0.6581], ["O", 0.7547, 0.7146, 0.7369], ["O", 0.9249, 0.9162, 0.9661], ["O", 0.2989, 0.7211, 0.7433], ["O", 0.309, 0.8307, 0.9253], ["Si", 0.8391, 0.9745, 0.9491], ["O", 0.0929, 0.3161, 0.9115], ["O", 0.5586, 0.8881, 0.9183], ["O", 0.5707, 0.2312, 0.7784], ["Si", 0.517, 0.9826, 0.6715], ["Si", 0.4432, 0.8522, 0.9435], ["Si", 0.7085, 0.5919, 0.7143], ["Si", 0.459, 0.0958, 0.7602], ["Si", 0.8844, 0.4508, 0.7164], ["O", 0.6251, 0.7135, 0.8258], ["Si", 0.1004, 0.2604, 0.6834], ["O", 0.3057, 0.2707, 0.7347], ["O", 0.3543, 0.3731, 0.7892], ["O", 0.1829, 0.301, 0.836], ["Si", 0.8364, 0.9656, 0.8805], ["O", 0.1833, 0.3697, 0.9627], ["O", 0.0381, 0.5761, 0.854], ["Pr", 0.5973, 0.3802, 0.8744], ["O", 0.9229, 0.1503, 0.9581], ["O", 0.4581, 0.1631, 0.7292], ["O", 0.8061, 0.239, 0.6351], ["O", 0.3757, 0.8826, 0.6918], ["Pr", 0.5371, 0.8697, 0.8289], ["O", 0.544, 0.1397, 0.6756], ["O", 0.5472, 0.7825, 0.7317], ["O", 0.3616, 0.5192, 0.7478], ["Si", 0.663, 0.6536, 0.6502], ["O", 0.6478, 0.3624, 0.9595], ["O", 0.1805, 0.9389, 0.9651], ["Si", 0.1959, 0.6754, 0.8655]]}, "definitions": "The barrier for holes is the channel's valence edge less the insulator's, and that for electrons is the insulator's conduction edge less the channel's. By our own rule, the glass's valence edge passes over one filled level for every 20 anions, which in oxides usually puts it 0.2 to 0.7 eV under the highest, and with nitrogen can put it further. Its conduction edge passes over up to as many empty levels that are spread over fewer than ten atoms.", "run_times": ["r²SCAN and HSE06 on the channel's crystal in our DFT code (4 atoms): 11 s on 16 vCPUs (Intel Xeon).", "melt, quench and vibrations of the glass with PET-MAD, 6 runs (116 atoms): 1,604 to 2,336 s each on 4 vCPUs (AMD EPYC).", "r²SCAN relaxation of the glass in our DFT code, 6 runs (116 atoms): 221 to 1,203 s each on 16 vCPUs (Intel Xeon).", "levels of the glass in our DFT code, once with HSE06 and twice with dielectric-dependent PBE0, 6 runs (116 atoms): 194 to 666 s each on 16 vCPUs (AMD EPYC, Intel Xeon).", "melt and quench of the insulator on the channel with PET-MAD, 10 runs (293 atoms): 952 to 1,759 s each on 16 vCPUs (AMD EPYC, Intel Xeon).", "r²SCAN relaxation of the stack in our DFT code, 10 runs (383 atoms): 483 to 1,745 s each on 16 vCPUs (Intel Xeon)."]}